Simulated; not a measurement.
{"formula": "BaGaGe", "space_group": "P6_3/mmc", "property": "Raman spectrum", "method": {"name": "harmonic modes at Γ, from force constants by perturbation theory in r²SCAN", "program": "The DFT code, with our own scripts for the modes and their symmetries", "known_error": "In our tests on 8 metals, half of 23 measured Raman lines were met within 2.1%, but three were 13 to 15% off."}, "notes": ["Only a few kinds of bond are examined in naming a mode's motion, so it may also stretch others.", "The lines' areas aren't calculated.", "The k-points can move a metal's low modes far: in our tests a denser mesh raised one by half in one metal, and made a large imaginary one real in another.", "Wavevectors q are in the reciprocal axes of the conventional cell."], "caution": "Some of these results are doubtful; see the notes after them.", "structure": {"cell": {"a": 4.33, "c": 20.593}, "sites": [["Ba", "2a", 0, 0, 0], ["Ba", "2b", 0, 0, 0.25], ["Ga", "4f", "1/3", "2/3", 0.1351], ["Ge", "4f", "1/3", "2/3", 0.6165]], "relaxed_in": "r²SCAN", "starting_structure": "a calculated one from the Materials Project"}, "values": {"lines_allowed_by_symmetry": 7, "strongest_line_cm-1": null, "strongest_line_percent_of_area": null, "strongest_line_efficiency_1e-9_per_cm_per_sr": null, "total_efficiency_1e-9_per_cm_per_sr": null, "lines": [{"frequency_cm-1": 40, "symmetry": "E2g", "kinetic_energy_and_motion": "Ba 44%, Ga 29%, Ge 27%"}, {"frequency_cm-1": 71, "symmetry": "E1g", "kinetic_energy_and_motion": "Ge 51%, Ga 49%"}, {"frequency_cm-1": 71, "symmetry": "A1g", "kinetic_energy_and_motion": "Ga 69%, Ge 31%"}, {"frequency_cm-1": 97, "symmetry": "A1g", "kinetic_energy_and_motion": "Ge 69%, Ga 31%"}, {"frequency_cm-1": 97, "symmetry": "E2g", "kinetic_energy_and_motion": "Ba 56%, Ge 25%, Ga 20%"}, {"frequency_cm-1": 235, "symmetry": "E1g", "kinetic_energy_and_motion": "Ga 51%, Ge 49%; stretches Ga–Ge"}, {"frequency_cm-1": 237, "symmetry": "E2g", "kinetic_energy_and_motion": "Ga 51%, Ge 48%; stretches Ga–Ge"}], "optical_modes_by_where_symmetry_allows_them": {"Raman": "2A1g + 2E1g + 3E2g", "infrared": "3A2u + 3E1u", "neither Raman nor infrared": "3B1g + 3B2u + 3E2u"}}, "ground_state": {"method": "r²SCAN", "program": "dft", "energy_above_hull_meV_per_atom": 0, "magnetic_order": "none"}, "notes_on_the_results": {"notes": ["In r²SCAN the crystal has no gap, so any laser would be in resonance.", "Its harmonic spectrum, by frozen waves, has a mode of 16i cm⁻¹ at q = (1/6, 1/6, 0), so the crystal may distort at 0 K, and all of this is for the undistorted structure.", "The remaining notes are on the crystal's structure and ground state.", "An estimate puts this formula's other structure higher. It rests on a stored DFT result in the DFT code's r²SCAN+rVV10, shifted by a fit to the scale of the DFT code's r²SCAN. Only the shift depends on a structure that a learned potential relaxed."]}, "run_times": {"this_property": ["r²SCAN DFPT Γ-point phonons with their ground state (12 atoms, 432 k-points): 12 min on 16 vCPUs (AMD EPYC)."]}}